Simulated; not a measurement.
{"title": "Selective deposition: RuO₄ [ruthenium tetroxide] on a layer of the inhibitor IMe [1,3-dimethylimidazol-2-ylidene] on amorphous SiO₂ with 4.1 OH per nm²", "layer": {"each_molecule_binds_by": "IMe + H* → C₅H₉N₂*", "molecules_in_the_full_cell": 1, "molecules_per_nm2": 0.7, "note": "The layer is taken as given here, whether or not it would form and last at a process's temperature."}, "notation": "A star marks what is bound to the surface, and an inhibitor's group is written as its formula in square brackets.", "series": [{"series": "Selective deposition: RuO₄ [ruthenium tetroxide] on a layer of IMe [1,3-dimethylimidazol-2-ylidene] on each surface", "what_changes": "the surface"}, {"series": "Selective deposition: each precursor on a layer of IMe [1,3-dimethylimidazol-2-ylidene] on amorphous SiO₂ with 4.1 OH per nm²", "what_changes": "the precursor"}, {"series": "Selective deposition: RuO₄ [ruthenium tetroxide] on a layer of each inhibitor on amorphous SiO₂ with 4.1 OH per nm²", "what_changes": "the inhibitor"}], "method": {"slab": "The slab was cut from a glass that the learned potential PET-MAD-S 1.6 quenched from the melt, and that r²SCAN+rVV10 relaxed to zero stress. Its lower part is held, and the cut bonds there are capped with H or OH. That potential chose which silanols to condense, and annealed the top, and r²SCAN+rVV10 then chose among several forms. Learned potentials proposed the layer's packing. For this record DFT relaxed all but the 34 held atoms of the slab's 116 (Si₂₉C₅H₂₀N₂O₆₀), in a periodic cell of 12.05 by 12.04 Å at 91° (1.45 nm²) that is 27.5 Å high.", "dft": "Plane-wave PAW DFT, with a cutoff of 540 eV (around which the plane waves fade out), the Γ point alone, Gaussian smearing of 0.01 eV and a dipole correction. Each gas is one molecule in a box, at the same cutoff. Structures were converged on r²SCAN+rVV10's own forces, to 0.05 eV/Å, or at worst 0.1, unless a doubt says otherwise, by our optimiser, in which a learned potential only chooses the next point. Each energy is then a single point with a search for lower electronic states, magnetic ones included. The values in HSE06-D3(BJ), optB88-vdW and rev-vdW-DF2 are such single points on r²SCAN+rVV10's structures, and not those methods' own minima or saddles.", "search": "The structures were proposed by the potential PET-MAD (PET-MAD-S 1.6, learned from r²SCAN without spin), with D3(BJ) added. For binding, the whole precursor was dropped on the layer from up to 32 starts, and the lowest were briefly annealed with the layer. A reaction's own start counts as bound too, unless the potential's way in to it has a hump that would hinder it. A lower start behind such a hump is noted, or listed as a reaction if it binds by over 1.8 eV. Each search's energies count from the lowest, in DFT, of a few forms of the layer alone, among them any lower one that it had itself made. These reactions were searched, unless a note says otherwise: the sort that is fastest on the clean face and up to two others, at the roomiest places that the layer leaves, and the likeliest of a few sorts of attack on the inhibitor. For each, the precursor was lowered into the layer from up to 32 starts, held with its bonds half made, and annealed. The lowest structures were climbed to saddles, or scanned along those bonds. Where the top was low, the precursor was also drawn back out by stages, to look for a higher point on its way in. DFT then converged the best path's top and its products, but didn't follow the path between them. A saddle has a negative curvature in DFT along the reacting bonds, and may have soft unstable motions besides. Where none was reached, the top is a structure that springs held, without the springs' energy, which can lie above or below the true saddle. Where the way in has a top too, the values are for the one whose free energy at 500 K is estimated to be higher, and each rate takes whichever is higher by its own method and temperature. A second learned potential also annealed some of the best structures, and its structure is used where DFT found that clearly lower. A lower pose or path, or another reaction altogether, may exist.", "states": "All of these are r²SCAN+rVV10's, unless a key names another method. An atom's number is its place in the cell, and a bonded neighbour is any atom within about 1.3 times the sum of the covalent radii, which at a saddle can be a mere contact. Energies count from the surface before the step, with any arriving gas far away. Atoms' moments are Hirshfeld's. A slab's gap and edges are those of the whole thin slab at its k-points, surface states and underside included, so they aren't the material's own. The dipole is the whole cell's, and is positive where its positive end is on top. The room above a site is the mean distance to the inhibitors' nearest heavy atom from points 1.5, 3 and 4.5 Å above it, each counted up to 6 Å. Positions are those of the precursor and the atoms that hold it, with the vacuum along +z.", "rates": "Rates are by transition-state theory, from each named method's energies on r²SCAN+rVV10's structures, with a value for each temperature. The spread is the range of the methods' logarithms. rev-vdW-DF2 and optB88-vdW are close kin, so their agreement shows little. Gases are ideal, with their translation, rigid rotation, symmetry number and spin. Calculated vibrations are r²SCAN+rVV10's harmonic ones, of the whole molecule and of the surface's light atoms that it engages. A small imaginary one counts as real, and any under 50 cm⁻¹ is raised to that. Vibrations from the clean face are r²SCAN+rVV10's harmonic ones for the same sort of state without the inhibitor, so they leave out any entropy that crowding takes. Estimated vibrations come from a rule of ours, which turns a gas's rigid motions into soft vibrations and is fitted to calculated ones, so their prefactors are only typical ones. On 919 calculated states, most of them outside that fit, it misses the free energy's thermal part by 12% on average (about 13-fold in a rate at 280 °C), and by far more with bulky ligands, so it's shifted to match a like calculated state where there is one. Every site is taken to cover 0.2 nm², to match the calculated one, to ignore its neighbours and to trap each molecule that strikes it while it's empty. Desorption follows from that by detailed balance. “At once” marks a constant over kT/h, about 10¹³ s⁻¹, where this theory fails and no spread is given. A reaction's rate is how fast an unreacted site is converted for good, if that were its only reaction. A product can fall back until its by-product leaves, or until a further step uses it up, which is assumed to take a second. Only the time that a site spends unreacted is counted, so a rate can exceed that step's. The rate includes the wait for a molecule, so it can't exceed the collisions, and methods that all reach that limit may still differ on the barrier. Tunnelling, other conformers and a weakly bound molecule's free gliding are left out, so the spread isn't the whole error. These are single steps on an ideal face, and not rates of growth."}, "known_errors": ["This method's transition states missed our check against measurements: r²SCAN+rVV10 put 18 of 19, mostly of small molecules on silicon and metals, lower against the gas than experiments do, and was off by 0.38 eV on average (76% of their mean size, or 3.7 decades in a rate at 250 °C), and rev-vdW-DF2 by 0.30 eV (59%). A second check judged r²SCAN+rVV10's mean errors by pass marks that we fixed beforehand. Its measurements are mostly of small molecules, and its desorptions mostly of weakly bound ones, near 200 K. The 55 free-energy barriers to desorption from metals were 22% off, mostly too high, which passes, but is no better than guessing one value for all (rev-vdW-DF2 was 30% off, mostly too low, and misses). Without Au and Ag r²SCAN+rVV10's error is 32%, which would miss. The 31 on bare oxides and graphite were 18% off, which passes (rev-vdW-DF2 was 29% off, and misses). The 20 prefactors of desorption were 1.5 decades off, mostly too high, which only just passes, but is no better than guessing one value for all. The 16 free-energy barriers to a first reaction on metals were 26% off, mostly too low, which misses (rev-vdW-DF2 was 26% off, mostly too low, and misses). The 14 free-energy barriers to a layer's decomposition on metals were 51% off, mostly too high, which misses, and is no better than guessing one value for all (rev-vdW-DF2 was 50% off, and misses). The worst was four times too high, in a perfect layer that left its fragments no free site, and 3 more layers gave no value. The 10 chances that a precursor reacts at a collision were 4.2 decades off, too high in 8, which misses, and is no better than guessing one value for all (rev-vdW-DF2 was 4.0 decades off, too high in 8, and misses). About half of those references are our estimates from the dose that saturates a face, whereas the calculation is for its best site. The 12 chances that H₂ or CH₄ reacts at a collision with a metal were 1.6 decades off, too high in 12, which passes (rev-vdW-DF2 was 1.0 decades off, too high in 10, and passes). The 43 full layers' densities were 27% off, which misses. On metals the outcome was right for 42 of 43 molecules that react on heating, and 18 of 27 that leave whole, which misses. Another 5 of its slowest cases hadn't ended. No rate was checked for a precursor of Mo, Ru or Hf, on a native oxide, or for any precursor on a layer.", "The layer is one packing in a small periodic cell, on an ideal slab, and a missing molecule repeats in every cell. A real layer has a range of gaps, and boundaries and dirt, and can spread aside to make room. A co-reactant can also change it, as by hydrolysing a silane's remaining ligands. So these numbers don't say whether a real film grows. No barrier in a layer has been checked against a measurement.", "Forty cases on layers were searched again, from another seed and with twice the effort. In r²SCAN+rVV10, 76 bound states moved by 0.06 eV on average (5% of the binding), and three were lower by 0.2 to 0.9 eV. 126 reactions' tops moved by 0.15 eV (13% of their mean distance from the gas's level): 12 were lower by 0.2 to 1.3 eV, and 14 higher by 0.2 to 1.0. So the fastest rate at 250 °C moved over a hundredfold on 17 of 75 faces. Both searches share their potentials and their rules for sites, and can miss the same path.", "Outside the rates, energies are electronic ones, extrapolated to no smearing, with no zero-point, thermal or entropy terms and no spin–orbit coupling. They hold for this slab and coverage, and the slab's size wasn't varied for this case.", "These are calculated steps on ideal slabs, and no forecast of whether or where a film grows, even where the methods agree. A rule that we built on such steps called 22 of 50 published cases of selective deposition rightly (44%), where always saying “no selectivity” gets 25.", "The SiO₂ slab isn't in its lowest form. The values here count from the slab as it was prepared, unless they say otherwise."], "doubts": ["This is one patch of 1.5 nm² of one glass, whose sites differ from each other and from other patches'. It has strained small rings, and hollows about 5 Å deep."], "on_the_full_layer": {"the_layer_alone": {"room_above_the_roomiest_site_Å": 6.0, "gap_eV": {"r²SCAN+rVV10": 4.65, "HSE06-D3(BJ)": 5.95}, "band_edges_from_the_vacuum_eV": {"r²SCAN+rVV10": {"highest_filled": -6.53, "lowest_empty": -1.88}, "HSE06-D3(BJ)": {"highest_filled": -7.39, "lowest_empty": -1.44}}, "dipole_e_Å": -0.08}, "binding": {"value": {"quantity": "adsorption energy of the whole precursor, which is negative where it binds", "eV": {"r²SCAN+rVV10": -0.69, "HSE06-D3(BJ)": -0.62, "optB88-vdW": -0.66, "rev-vdW-DF2": -0.52}, "agreement": "The slab's 4 methods with dispersion agree on the sign, and span 0.17 eV, or 25% of r²SCAN+rVV10's value."}, "held_by": "hydrogen bonding of its O to the face's H", "shortest_distances_Å": {"its O to the face's H": 1.84}, "height_of_its_Ru_above_the_undisturbed_layer's_highest_heavy_atom_Å": 0.8, "bader_charge_of_the_bound_molecule_e": -0.09}, "reactions": [{"sort": "addition of the face's O–H to its oxo ligand", "equation": "O–H* + RuO₄ → O–RuO₃(OH)*", "outcome": "DFT converged a saddle, which in the learned potential leads from the whole precursor to the products. On the way in between the inhibitors, the potential found no hump that lay above both its own top of the reaction and a level 1.1 eV under the gas.", "values": [{"quantity": "energy of the saddle, from the layer and the gas apart", "eV": {"r²SCAN+rVV10": 0.78, "HSE06-D3(BJ)": 0.88, "optB88-vdW": 0.72, "rev-vdW-DF2": 0.87}, "agreement": "The slab's 4 methods with dispersion agree on the sign, and span 0.16 eV, or 21% of r²SCAN+rVV10's value."}, {"quantity": "barrier, from the bound precursor to the saddle", "eV": {"r²SCAN+rVV10": 1.47, "HSE06-D3(BJ)": 1.5, "optB88-vdW": 1.39, "rev-vdW-DF2": 1.39}, "agreement": "The slab's 4 methods with dispersion span 0.11 eV, or 7% of r²SCAN+rVV10's value."}, {"quantity": "that top less the same reaction's on the clean face, each from its own reactants apart, in its own cell and at its own best site, which needn't be the same one", "eV": {"r²SCAN+rVV10": 0.15, "HSE06-D3(BJ)": 0.08, "optB88-vdW": 0.19, "rev-vdW-DF2": 0.16}, "agreement": "The slab's 4 methods with dispersion agree on the sign, and span 0.11 eV, or 73% of r²SCAN+rVV10's value."}, {"quantity": "reaction energy with all the products on the surface, from the layer and the gas apart", "eV": {"r²SCAN+rVV10": 0.43, "HSE06-D3(BJ)": 0.54, "optB88-vdW": 0.4, "rev-vdW-DF2": 0.58}, "agreement": "The slab's 4 methods with dispersion agree on the sign, and span 0.18 eV, or 42% of r²SCAN+rVV10's value."}], "notes": ["In HSE06-D3(BJ) the atoms' moments differ much from r²SCAN+rVV10's in the products on the surface."], "states": [{"state": "the reaction's top", "energy_eV": 0.78, "lengths_Å": {"H93–O118": 1.1, "Ru117–O92": 2.22, "O92–H93": 1.35}, "height_of_its_Ru_above_the_undisturbed_layer's_highest_heavy_atom_Å": -1.0, "bonded_neighbours_Å": {"O92": "Si71 1.61, Ru117 2.22", "H93": "O118 1.10", "Ru117": "O121 1.67, O119 1.68, O120 1.69, O118 1.81, O92 2.22", "O118": "H93 1.10, Ru117 1.81"}, "bader_charges_e": {"O92": -1.42, "H93": 0.65, "Ru117": 2.44, "O118": -0.84}, "gap_eV": {"r²SCAN+rVV10": 0.14, "HSE06-D3(BJ)": 1.11}, "dipole_e_Å": -0.1}, {"state": "the products on the surface", "energy_eV": 0.43, "lengths_Å": {"H93–O118": 0.97, "Ru117–O92": 1.96, "O92–H93": 2.11}, "height_of_its_Ru_above_the_undisturbed_layer's_highest_heavy_atom_Å": -1.2, "bonded_neighbours_Å": {"O92": "Si71 1.63, Ru117 1.96", "H93": "O118 0.97", "Ru117": "O121 1.67, O119 1.69, O120 1.69, O118 1.92, O92 1.96", "O118": "H93 0.97, Ru117 1.92"}, "bader_charges_e": {"O92": -1.3, "H93": 0.61, "Ru117": 2.45, "O118": -0.97}, "gap_eV": {"r²SCAN+rVV10": 0.47, "HSE06-D3(BJ)": 1.67}, "dipole_e_Å": -0.17}]}, {"sort": "an attack at a C–H bond of the inhibitor's, whose carbon is bonded to C and N", "equation": "[C₅H₈N₂]H* + RuO₄ → [C₅H₈N₂]ORuO₂(OH)*", "outcome": "DFT converged a saddle, which in the learned potential leads from the whole precursor to the products. On the way in between the inhibitors, the potential found no hump that lay above both its own top of the reaction and a level 1.1 eV under the gas.", "values": [{"quantity": "energy of the saddle, from the layer and the gas apart", "eV": {"r²SCAN+rVV10": 0.43, "HSE06-D3(BJ)": 0.42, "optB88-vdW": 0.41, "rev-vdW-DF2": 0.56}, "agreement": "The slab's 4 methods with dispersion agree on the sign, and span 0.15 eV, or 35% of r²SCAN+rVV10's value."}, {"quantity": "barrier, from the bound precursor to the saddle", "eV": {"r²SCAN+rVV10": 1.12, "HSE06-D3(BJ)": 1.04, "optB88-vdW": 1.08, "rev-vdW-DF2": 1.08}, "agreement": "The slab's 4 methods with dispersion span 0.08 eV, or 7% of r²SCAN+rVV10's value."}, {"quantity": "reaction energy with all the products on the surface, from the layer and the gas apart", "eV": {"r²SCAN+rVV10": -1.96, "HSE06-D3(BJ)": -2.57, "optB88-vdW": -1.58, "rev-vdW-DF2": -1.45}, "agreement": "The slab's 4 methods with dispersion agree on the sign, and span 1.12 eV, or 57% of r²SCAN+rVV10's value."}], "states": [{"state": "the reaction's top", "energy_eV": 0.43, "lengths_Å": {"H113–O118": 1.54, "C105–O119": 1.7, "C105–H113": 1.16}, "height_of_its_Ru_above_the_undisturbed_layer's_highest_heavy_atom_Å": -1.0, "bonded_neighbours_Å": {"C105": "H113 1.16, N106 1.40, C104 1.40, O119 1.70", "H113": "C105 1.16", "O118": "Ru117 1.74", "O119": "C105 1.70, Ru117 1.79"}, "bader_charges_e": {"C105": 0.54, "H113": 0.27, "O118": -0.69, "O119": -0.68}, "gap_eV": {"r²SCAN+rVV10": 1.39, "HSE06-D3(BJ)": 2.24}, "dipole_e_Å": -0.13}, {"state": "the products on the surface", "energy_eV": -1.96, "lengths_Å": {"H113–O118": 0.99, "C105–O119": 1.31, "C105–H113": 3.7}, "height_of_its_Ru_above_the_undisturbed_layer's_highest_heavy_atom_Å": -1.1, "bonded_neighbours_Å": {"C105": "O119 1.31, C104 1.37, N106 1.39", "H113": "O118 0.99", "O118": "H113 0.99, Ru117 1.88", "O119": "C105 1.31, Ru117 1.95"}, "bader_charges_e": {"C105": 1.17, "H113": 0.63, "O118": -1.02, "O119": -1.09}, "gap_eV": {"r²SCAN+rVV10": 1.34, "HSE06-D3(BJ)": 2.24}, "dipole_e_Å": -0.08}], "positions_Å": {"the reaction's top": "C104 2.33 5.88 16.68; C105 2.59 4.75 15.88; N106 3.87 4.99 15.35; H113 1.78 4.26 15.21; Ru117 1.38 2.13 16.47; O118 0.83 3.06 15.10; O119 2.66 3.33 16.81; O120 0.33 2.18 17.78; O121 2.11 0.70 15.94"}}], "rates": {"celsius": [150, 250, 350], "gas_pressure_Pa": 10, "log10_collisions_with_a_site_per_second": [4.3, 4.3, 4.2], "the_whole_molecule": {"vibrations": "estimated", "entropy_of_adsorption_J_per_mol_K_at_250_C_and_1_bar": -141, "desorption": {"log10_prefactor_per_second_at_250_C": 15.4, "arrhenius_activation_energy_eV_at_250_C": {"r²SCAN+rVV10": 0.57, "rev-vdW-DF2": 0.41, "optB88-vdW": 0.55, "HSE06-D3(BJ)": 0.51}, "log10_rate_constant_per_second": {"r²SCAN+rVV10": [8.5, 9.9, 10.7], "rev-vdW-DF2": [10.5, 11.4, 12.1], "optB88-vdW": [8.8, 10.1, 10.9], "HSE06-D3(BJ)": [9.3, 10.5, 11.3], "spread": [2.0, 1.5, 1.4]}}, "log10_share_of_sites_taken_if_it_did_not_react": {"r²SCAN+rVV10": [-4.2, -5.6, -6.5], "rev-vdW-DF2": [-6.2, -7.2, -7.9], "optB88-vdW": [-4.5, -5.8, -6.7], "HSE06-D3(BJ)": [-5.0, -6.3, -7.1], "spread": [2.0, 1.6, 1.4]}}, "reactions": [{"equation": "O–H* + RuO₄ → O–RuO₃(OH)*", "note": "By r²SCAN+rVV10 at 150 °C its product mostly falls back, so its rate rests on the assumed further step, and would be higher if that is quicker.", "vibrations": "from the clean face and estimated", "over_its_transition_state_from_the_bound_molecule": {"log10_prefactor_per_second_at_250_C": 11.2, "log10_rate_constant_per_second": {"r²SCAN+rVV10": [-4.5, -1.5, 0.5], "rev-vdW-DF2": [-3.6, -0.8, 1.1], "optB88-vdW": [-3.5, -0.7, 1.2], "HSE06-D3(BJ)": [-4.9, -1.9, 0.2], "spread": [1.4, 1.2, 1.0]}}, "log10_rate_per_site_per_second_if_it_were_the_only_reaction": {"r²SCAN+rVV10": [-18.2, -17.0, -16.2], "rev-vdW-DF2": [-20.0, -18.5, -17.5], "optB88-vdW": [-17.9, -16.8, -16.0], "HSE06-D3(BJ)": [-19.4, -18.1, -17.1], "spread": [2.1, 1.7, 1.5]}}, {"equation": "[C₅H₈N₂]H* + RuO₄ → [C₅H₈N₂]ORuO₂(OH)*, where the inhibitor's group is in square brackets", "vibrations": "calculated and estimated", "over_its_transition_state_from_the_bound_molecule": {"log10_prefactor_per_second_at_250_C": 11.6, "arrhenius_activation_energy_eV_at_250_C": {"r²SCAN+rVV10": 1.05, "rev-vdW-DF2": 1.01, "optB88-vdW": 1.01, "HSE06-D3(BJ)": 0.97}, "log10_rate_constant_per_second": {"r²SCAN+rVV10": [-0.9, 1.5, 3.1], "rev-vdW-DF2": [-0.5, 1.8, 3.4], "optB88-vdW": [-0.4, 1.9, 3.4], "HSE06-D3(BJ)": [0.1, 2.3, 3.8], "spread": [1.0, 0.8, 0.7]}}, "log10_reverse_rate_constant_per_second": {"r²SCAN+rVV10": [-15.4, -10.1, -6.5], "rev-vdW-DF2": [-10.9, -6.4, -3.4], "optB88-vdW": [-10.7, -6.3, -3.3], "HSE06-D3(BJ)": [-22.6, -15.9, -11.4], "spread": [11.9, 9.6, 8.1]}, "log10_chance_that_a_colliding_molecule_reacts_before_it_leaves": {"r²SCAN+rVV10": [-9.4, -8.4, -7.6], "rev-vdW-DF2": [-11.0, -9.6, -8.7], "optB88-vdW": [-9.3, -8.2, -7.5], "HSE06-D3(BJ)": [-9.3, -8.3, -7.5], "spread": [1.7, 1.4, 1.2]}, "log10_rate_per_site_per_second_if_it_were_the_only_reaction": {"r²SCAN+rVV10": [-5.1, -4.1, -3.4], "rev-vdW-DF2": [-6.7, -5.4, -4.5], "optB88-vdW": [-5.0, -4.0, -3.3], "HSE06-D3(BJ)": [-5.0, -4.0, -3.3], "spread": [1.7, 1.4, 1.2]}}]}}, "run_times": ["annealing of the layer with the learned potential PET-MAD and D3(BJ) (116 atoms): 482 s on 16 vCPUs (Intel Xeon).", "search for the precursor's poses on the layer with the learned potential PET-MAD and D3(BJ) (121 atoms): 456 s on 16 vCPUs (Intel Xeon).", "search for the precursor's reaction in the layer with the learned potential PET-MAD and D3(BJ), 2 runs (121 atoms): 1,253 to 2,228 s each on 16 vCPUs (Intel Xeon).", "r²SCAN+rVV10 relaxation of a molecule in the DFT code, with the learned potential PET-MAD choosing the steps (5 atoms): 27 s on 8 vCPUs (AMD EPYC).", "r²SCAN+rVV10 single point of a molecule in the DFT code, with a search for lower electronic states (5 atoms): 35 s on 8 vCPUs (AMD EPYC).", "r²SCAN+rVV10 relaxation, with the learned potential PET-MAD choosing the steps, 11 runs (116 to 121 atoms): 20 to 194 s each on 16 vCPUs (AMD EPYC, Intel Xeon).", "anneals by molecular dynamics, and relaxations with a learned potential, and not DFT, 4 runs (121 atoms): 51 to 203 s each on one shared H100.", "r²SCAN+rVV10 single point, with a search for lower electronic states, 6 runs (116 to 121 atoms): 53 to 432 s each on 16 vCPUs (AMD EPYC, Intel Xeon).", "r²SCAN+rVV10 search for a saddle in the DFT code, with the learned potential PET-MAD choosing the steps, 2 runs (121 atoms): 279 to 362 s each on 16 vCPUs (Intel Xeon).", "rev-vdW-DF2 single point, with a search for lower electronic states (116 atoms): 62 s on 16 vCPUs (Intel Xeon).", "optB88-vdW single point, with a search for lower electronic states (116 atoms): 41 s on 16 vCPUs (AMD EPYC).", "HSE06-D3(BJ) single point, with a search for lower electronic states (116 atoms): 191 s on 16 vCPUs (AMD EPYC).", "rev-vdW-DF2 single point of a molecule in the DFT code, with a search for lower electronic states (5 atoms): 14 s on 8 vCPUs (AMD EPYC).", "optB88-vdW single point of a molecule in the DFT code, with a search for lower electronic states (5 atoms): 13 s on 8 vCPUs (AMD EPYC).", "HSE06-D3(BJ) single point of a molecule in the DFT code, with a search for lower electronic states (5 atoms): 16 s on 8 vCPUs (AMD EPYC).", "rev-vdW-DF2 single points on 5 structures in the DFT code, with a search for lower electronic states (121 atoms): 678 s on 16 vCPUs (Intel Xeon).", "optB88-vdW single points on 5 structures in the DFT code, with a search for lower electronic states (121 atoms): 864 s on 16 vCPUs (Intel Xeon).", "HSE06-D3(BJ) single points on 5 structures in the DFT code, with a search for lower electronic states (121 atoms): 3,958 s on 16 vCPUs (Intel Xeon).", "r²SCAN+rVV10 force constants by finite differences in the DFT code, 2 runs (116 to 121 atoms): 307 to 1,166 s each on 16 vCPUs (Intel Xeon).", "r²SCAN+rVV10 force constants by finite differences in the DFT code (5 atoms): 96 s on 8 vCPUs (AMD EPYC)."]}